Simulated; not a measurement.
{"formula": "AgBiPdS3", "space_group": "P2_12_12_1", "property": "band gap", "method": {"name": "HSE06, without phonons or spin–orbit coupling, but for the values that name the coupling", "program": "dft", "known_error": "In our tests on nine compounds of Pd, Pt or Ir without moments, none an oxide, fluoride or chloride, HSE06 missed the measured gap by 0.3 eV on average, either way."}, "notes": ["HSE06's band edges were sought on its k-mesh, at points where the ground state's bands lie at or near their edges, and where its own levels pointed to a narrower gap. So a place that symmetry doesn't fix is usually taken from those bands, and is only rough.", "The change that spin–orbit coupling makes to the gap is from HSE06 made self-consistent with it.", "Coordinates of k are in the reciprocal axes of the conventional cell."], "caution": "The crystal's structure or ground state is in some doubt; see the notes after the results.", "values": {"band_gap_eV": 1.5, "gap_type": "indirect", "valence_top_at": "near k = (0.2, 0, 0)", "conduction_bottom_at": "near k = (0.33, 0, 0)", "least_direct_gap_eV": 1.53, "least_direct_gap_at": "near k = (0.27, 0, 0)", "band_gap_with_spin_orbit_eV": 1.39, "gap_type_with_spin_orbit": "direct, or nearly so", "least_direct_gap_with_spin_orbit_eV": 1.39}, "structure": {"cell": {"a": 4.748, "b": 8.085, "c": 13.788}, "sites": [["Ag", "4a", 0.0416, 0.1647, 0.441], ["Bi", "4a", 0.0518, 0.1586, 0.1237], ["Pd", "4a", 0.0114, 0.6017, 0.7452], ["S", "4a", 0.1827, 0.1114, 0.9138], ["S", "4a", 0.2346, 0.3475, 0.7131], ["S", "4a", 0.1868, 0.5794, 0.9023]], "relaxed_in": "r²SCAN", "starting_structure": "a calculated one from the Open Quantum Materials Database"}, "ground_state": {"method": "r²SCAN", "program": "dft", "energy_above_hull_meV_per_atom": 13, "band_gap_eV": 0.86, "band_gap_with_spin_orbit_eV": 0.79, "magnetic_order": "none"}, "notes_on_the_results": {"notes": ["At their nearest, the two edges' k-points lie 0.18 Å⁻¹ apart.", "The coupling changes the ground state's gap by at most a third, and on average narrows its direct gaps by under a third of the least one, so the bands are taken not to be inverted by it.", "The remaining notes are on the crystal's structure and ground state.", "The crystal's relaxation moved far from the starting structure.", "The ground state's band edges weren't searched for again with spin–orbit coupling, so its gap with that may be too wide."]}, "run_times": {"this_property": ["HSE06 single point with band energies (24 atoms, 30 k-points, bands at 10 k-points): 69 s on 32 vCPUs (AMD EPYC).", "HSE06 single point with band energies, 2 runs (24 atoms): 67 s (8 k-points, bands at 9 k-points) and 75 s (18 k-points, bands at 10 k-points) on 16 vCPUs (AMD EPYC).", "HSE06+SOC single point with band energies (24 atoms, 18 k-points, bands at 2 k-points): 4.7 min on 32 vCPUs (AMD EPYC).", "Together these used 3.8 vCPU-hours."]}}